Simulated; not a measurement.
{"material": "C2/c Nb₂O₅(100) on monolayer WS₂", "what": "A dielectric film's permittivity, and the inverse capacitance of its ideal interface, calculated in r²SCAN+rVV10", "check_against_measurements": "The interface capacitance from this method failed its check against measurements, so it is only an ideal, abrupt interface's and shouldn't be taken for a real device's. On six measured capacitors it did worse than guessing, being about 60 m²/F too low for two of amorphous Al₂O₃, for which sapphire stood in, and from 7 too low to 9 too high for the others. The permittivities were far better than guessing, but also missed the bars that were set beforehand: the static one through a few crystals with soft modes, and the electronic one narrowly.", "cell": {"method": "Both lattices are from r²SCAN+rVV10 in VASP, and the channel is strained to fit the film. This is the pair's smallest fit, whose faces needn't be those that would grow. The learned potential PET-MAD, with D3's dispersion, relaxed 32 placings and chose the endings and how the two lie, on a thicker channel that was then cut to one layer. r²SCAN+rVV10 in our DFT code then relaxed the stack to 0.01 eV/Å, within any symmetry that it nearly had, and with the channel's furthest plane of atoms held where that potential left it. The DFT runs have no spin. It wasn't searched for unstable modes, and nothing tests whether the two would react.", "film": {"bulk_lattice_lengths_A": [12.77, 4.868, 5.545], "atoms": 112, "thickness_between_outer_atoms_A": 23.7, "plane_at_the_interface_before_relaxing": "4 O"}, "channel": {"bulk_lattice_lengths_A": [3.167, 3.167, 12.419], "atoms": 18, "thickness_between_outer_atoms_A": 3.1, "plane_at_the_interface_before_relaxing": "6 S", "strain_in_the_plane": "+2.5% and +1.1%"}, "shortest_distance_across": "3.02 Å, from the channel's S to the film's O"}, "warnings": ["The film meets the channel with a bare cut of its crystal, whose atoms lack neighbours. A real, passivated face may lie further off, and each Å of vacuum adds 11.3 m²/F."], "definitions": "The permittivity is along the film's normal. For a film of thickness t, 1/C per area is t/(ε ε₀) plus this one interface's inverse capacitance, and a capacitor's other interface adds its own. t counts from where the film would begin if all its atoms had the density of its middle, and each Å by which that plane is moved into the film adds 11.29/ε m²/F. A negative value only means that the film acts thinner than t. The added oxide thickness is the same quantity in Å of SiO₂. The channel's quantum capacitance is left out, and is a further term in series, which can be far larger. Here t counts from 2.10 Å above the channel's highest atom. Our DFT code's own output counts t from the input's dielectric_boundary, midway between the two sides, so it prints another value.", "with_relaxed_ions": {"method": "r²SCAN+rVV10, on 6×3 k-points with 0.026 eV of Fermi–Dirac smearing. A charged sheet over the film draws in 3×10¹² holes per cm², and the values come from a straight line through the potential's change in the film. The ions relax in its field, at 0 K, with the film free along its normal and in shear but clamped in its plane. Constant forces cancel those that the first relaxation left. Electrons were tried first, with frozen ions, and gave no value.", "program": "Our DFT code (PAW, 500 eV)", "known_error": "The permittivity was a median of 4% from measurements at room temperature, on 39 crystals, but four of the five measured above 30 came out 18 to 110% too high. The inverse capacitance failed its check, and in trials on about 40 stacks a thicker film, a tighter relaxation or an electrode's finer k-mesh moved it by up to 0.8 m²/F, but for one that then fell into another structure.", "warnings": ["Some of these results are doubtful; see the notes after them."], "errors_from_the_lines_bend_and_any_leak_alone": {"permittivity": 4.0, "inverse_capacitance_m2_per_F": 0.4}, "static_permittivity": 39.5, "inverse_interface_capacitance_m2_per_F": 8.5, "added_oxide_thickness_A": 2.9, "notes_on_the_results": {"warnings": ["The gate stack's results may be inaccurate because the permittivity varies by 11.1% near the middle of the film. Use a thicker film of one material.", "So high a permittivity rests on a soft mode, and is very sensitive to the lattice and the temperature."]}}, "with_frozen_ions": {"method": "r²SCAN+rVV10, on 6×3 k-points with 0.026 eV of Fermi–Dirac smearing. A charged sheet over the film draws in 3×10¹² holes per cm², and the values come from a straight line through the potential's change in the film. The ions are frozen. Electrons were tried first, with frozen ions, and gave no value.", "program": "Our DFT code (PAW, 500 eV)", "known_error": "The permittivity was 5% too high on average, against 36 measured crystals. This inverse capacitance wasn't compared with measurements. A k-mesh twice as fine moved it by up to 0.3 m²/F on ten electrodes. VASP repeated it within 0.5 on five of the six stacks that had a value in both codes.", "errors_from_the_lines_bend_and_any_leak_alone": {"permittivity": 0.04, "inverse_capacitance_m2_per_F": 0.2}, "electronic_permittivity": 5.78, "inverse_interface_capacitance_m2_per_F": 9.2, "added_oxide_thickness_A": 3.2}, "bulk_crystal": {"method": "The dielectric response of the film's bulk crystal in r²SCAN+rVV10, along the film's normal, at 0 K and in a fixed cell", "program": "our DFT code", "known_error": "Against measurements, the electronic value was 5% too high on average (41 crystals). The static one was a median of 5% off (43), but up to 60% too high where a mode is soft, and over three times too high in rutile.", "pressure_at_this_lattice_GPa": 0.1, "static_permittivity": 39.3, "electronic_permittivity": 5.78}, "structure": {"about": "As relaxed above. The first 112 atoms are the film's.", "cell_in_the_plane_A": [[0.0, 5.545], [-9.736, 0.0]], "symbols": "O O Nb Nb O O O O O O Nb Nb O O O O Nb Nb O O O O O O Nb Nb O O O O Nb Nb O O O O O O Nb Nb O O O O Nb Nb O O O O O O Nb Nb O O O O Nb Nb O O O O O O Nb Nb O O O O Nb Nb O O O O O O Nb Nb O O O O Nb Nb O O O O O O Nb Nb O O O O Nb Nb O O O O O O Nb Nb O O S W S S W S S W S S W S S W S S W S", "positions_A": "-2.26 3.50 35.38; -2.60 0.72 35.38; -1.35 1.86 34.59; -3.51 4.64 34.59; -0.11 0.45 34.57; -4.75 3.23 34.57; -2.93 4.75 32.79; -1.93 1.98 32.79; -4.59 1.12 31.46; -0.27 3.89 31.46; -3.61 5.20 31.07; -1.25 2.43 31.07; -2.78 3.32 30.25; -2.08 0.55 30.25; -4.52 5.04 29.16; -0.34 2.26 29.16; -3.69 3.15 28.35; -1.17 0.38 28.35; -2.71 1.69 27.96; -2.15 4.47 27.96; -0.48 0.85 26.63; -4.38 3.63 26.63; -2.15 2.79 25.29; -2.71 5.56 25.29; -1.17 1.33 24.91; -3.69 4.10 24.91; -0.35 4.99 24.09; -4.51 2.22 24.09; -2.08 1.16 23.00; -2.78 3.93 23.00; -1.26 4.82 22.18; -3.61 2.05 22.18; -0.27 3.36 21.80; -4.59 0.59 21.80; -2.92 2.52 20.46; -1.95 5.29 20.46; -4.59 4.45 19.13; -0.27 1.68 19.13; -3.61 2.99 18.74; -1.25 0.22 18.74; -2.78 1.11 17.93; -2.08 3.88 17.93; -4.51 2.82 16.84; -0.35 0.05 16.84; -3.68 0.95 16.02; -1.18 3.72 16.03; -2.71 5.03 15.63; -2.15 2.25 15.63; -0.51 4.16 14.30; -4.35 1.41 14.29; -2.29 0.19 12.55; -2.57 2.97 12.49; -1.09 4.30 12.50; -3.77 1.53 12.50; -0.19 2.64 11.75; -4.68 5.45 11.73; -7.13 3.50 35.38; -7.47 0.72 35.38; -6.22 1.86 34.59; -8.38 4.64 34.59; -4.98 0.45 34.57; -9.61 3.22 34.57; -7.80 4.75 32.79; -6.80 1.98 32.79; -9.46 1.12 31.46; -5.14 3.89 31.46; -8.48 5.20 31.07; -6.12 2.43 31.07; -7.65 3.32 30.25; -6.95 0.55 30.25; -9.38 5.04 29.16; -5.21 2.26 29.16; -8.56 3.15 28.35; -6.04 0.38 28.35; -7.58 1.69 27.96; -7.02 4.47 27.96; -5.35 0.85 26.63; -9.25 3.63 26.63; -7.02 2.79 25.29; -7.58 5.56 25.29; -6.04 1.33 24.91; -8.56 4.10 24.91; -5.22 4.99 24.09; -9.38 2.22 24.09; -6.95 1.16 23.00; -7.65 3.93 23.00; -6.12 4.82 22.18; -8.47 2.05 22.18; -5.14 3.36 21.80; -9.46 0.59 21.80; -7.78 2.52 20.46; -6.81 5.29 20.46; -9.46 4.45 19.13; -5.14 1.68 19.13; -8.48 2.99 18.74; -6.12 0.22 18.74; -7.65 1.11 17.93; -6.95 3.88 17.93; -9.38 2.82 16.84; -5.21 0.05 16.84; -8.55 0.94 16.03; -6.04 3.72 16.02; -7.58 5.02 15.63; -7.02 2.25 15.63; -5.37 4.18 14.29; -9.22 1.39 14.30; -7.16 0.20 12.49; -7.44 2.97 12.55; -5.95 4.30 12.50; -8.64 1.53 12.50; -5.05 2.68 11.73; -9.54 5.41 11.75; -7.30 4.13 6.02; -8.92 3.22 7.57; -7.28 4.14 9.12; -0.80 4.14 6.02; -2.44 3.21 7.55; -0.83 4.13 9.10; -8.93 1.37 6.02; -0.81 0.44 7.57; -8.90 1.36 9.10; -4.05 4.13 6.00; -5.67 3.21 7.55; -4.05 4.13 9.09; -2.42 1.35 6.02; -4.06 0.44 7.55; -2.45 1.36 9.12; -5.68 1.36 6.00; -7.29 0.44 7.55; -5.68 1.36 9.09"}, "run_times": ["structure search with the learned potential PET-MAD and D3 (148 atoms): 221 s on 16 vCPUs (Intel Xeon).", "r²SCAN+rVV10 relaxation of the stack in our DFT code (130 atoms): 375 s on 16 vCPUs (AMD EPYC).", "r²SCAN+rVV10 gating of the stack in our DFT code, with no result: 453 s on 16 vCPUs (AMD EPYC).", "r²SCAN+rVV10 gating of the stack with frozen ions in our DFT code (130 atoms): 592 s on 16 vCPUs (AMD EPYC).", "r²SCAN+rVV10 gating of the stack with relaxed ions in our DFT code (130 atoms): 1,599 s on 32 vCPUs (AMD EPYC).", "r²SCAN+rVV10 dielectric response of the bulk crystal in our DFT code (14 atoms): 146 s on 16 vCPUs (AMD EPYC)."]}